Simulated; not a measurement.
{"formula": "MgAg2In", "space_group": "Fm-3m", "property": "dilute substitutional solute", "of": {"solute": "Ta"}, "method": {"name": "r²SCAN supercell, relaxed in a fixed cell and corrected for its strain", "program": "dft", "known_error": "In pure non-magnetic metals, plain r²SCAN missed 22 measured heats of solution by 0.13 eV on average and up to 0.5, 32 changes of volume by 0.6 Å³ and up to 3.8, with transition metals' the worst, and 18 bindings with a vacancy by 0.07 eV and up to 0.2, and all three heats at saturation were 0.3 to 0.7 eV too high; no compound was checked."}, "notes": ["One atom of Ta took the place of one of Ag or Mg or In in a supercell of 48 atoms that repeats every 9.5 Å, and the atoms were relaxed in the fixed cell. Each of three unlike sites was calculated."], "structure": {"cell": {"a": 6.69}, "sites": [["Mg", "4a", 0, 0, 0], ["Ag", "8c", 0.25, 0.25, 0.25], ["In", "4b", 0.5, 0.5, 0.5]], "relaxed_in": "r²SCAN", "starting_structure": "a calculated one from the Materials Project"}, "values": {"replaces": "Ag", "heat_of_solution_from_its_element_eV": 1.62, "chemical_potential_of_the_replaced_atom_for_that_heat_from_its_element_eV": -0.16, "heat_of_solution_at_saturation_eV": 1.63, "change_of_volume_Å3_per_solute_atom": 3.6}, "ground_state": {"method": "r²SCAN", "program": "dft", "energy_above_hull_meV_per_atom": 0, "magnetic_order": "none"}, "notes_on_the_results": {"notes": ["Its heat of solution on Ag is 1.62 eV, counted from bcc Ta (space group Im-3m). That is for the growth of the host that favours the solute most, with a chemical potential, counted from the element at 0 K, of −0.16 eV for Ag, in equilibrium with solid MgAgIn from Alexandria. The heat would be 1.77 eV on Mg and 2.39 eV on In, in the growth that favours each. So those differences needn't be site preferences. The Ta prefers the site of Ag to that of Mg by 0.32 eV where the host is grown poorest in Ag, the site of Ag to that of Mg by 0.04 eV where it is poorest in Mg, and the site of Ag to that of Mg by 0.11 eV where it is poorest in In. None of the compounds of Ta that were calculated would form first in that growth, so the heat at saturation is the same. The higher the heat at saturation, the less dissolves.", "With the Ta on Ag, relaxing moves the nearest atoms: 4 Mg by 0.06 Å outwards; 4 In by 0.06 Å inwards; 6 Ag by 0.04 Å inwards on average. The Ta stays on the site, and as nearest neighbours has 4 In at 2.84 Å, 4 Mg at 2.96 Å and 6 Ag at 3.28 to 3.34 Å. By the cell's stress and the host's bulk modulus, each atom of Ta would swell the crystal by 3.6 Å³, or 19% of a mean atom's volume. The Ta has next to no moment.", "On Mg the Ta would change the volume by −2.8 Å³, and has 8 Ag at 2.91 Å and 6 In at 3.23 to 3.31 Å. On In it would change the volume by +0.9 Å³, and has 8 Ag at 2.81 Å and 6 Mg at 3.28 to 3.32 Å.", "No site between the atoms was calculated. Each cell was relaxed again after the Ta had been pushed 0.3 Å off its place, so that no symmetry could hold it. That gained no more than 0.02 eV. A lower form may still have been missed. Zero-point motion and the entropy of vibrations are left out."]}, "run_times": {"this_property": ["Choice of a supercell: 2 s on 16 vCPUs (AMD EPYC).", "r²SCAN single point, 3 runs (4 atoms, 12×12×12 k-mesh): 7 s each on 4 vCPUs (AMD EPYC), summing to 21 s.", "r²SCAN single point, 6 runs (48 atoms): from 29 s (18 k-points, spin-polarised) to 1.9 min (144 k-points) on 16 vCPUs (AMD EPYC), summing to 7.2 min.", "r²SCAN relaxation in a fixed cell, 9 runs (48 atoms, 18 k-points): from 22 s (4 steps) to 63 s (5 steps) on 16 vCPUs (AMD EPYC), summing to 5.9 min.", "Together these used 3.5 vCPU-hours.", "Its runs, timed or not, include those on the perfect crystal, but not any shared ones behind its elements' energies and its competing phases."]}}